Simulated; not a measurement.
{"formula": "Ta2Nb4W", "space_group": "P-1", "property": "relaxed structure and formation energy", "method": {"name": "r²SCAN", "program": "dft", "known_error": "On alloys and other crystals with few anions or none in our tests, it missed measured formation enthalpies by 0.05 eV per atom and volumes by 1.5% on average. Its competing phases and elements may have used any of our builds. Put on one zero, their energies agreed within 0.13 meV per atom in nine of ten, but about one magnetic run in fifty ended in another state."}, "notes": ["A learned potential took the relaxation's first steps, and DFT finished it. No distortion of lower symmetry was looked for, except any that an order of spins or orbitals brings, so the crystal may be unstable against one.", "The values with spin–orbit coupling rest on a further run, with no atom moved. All the others leave it out.", "The hull is built from a list of measured and predicted phases of these elements, in the same method. Most of those were relaxed by a learned potential and then loosely by DFT, which in a few left the potential's cell as it was.", "In our tests the cohesive energies of 22 transition metals missed by 0.4 eV per atom on average, and a compound carries its elements' errors in proportion.", "The states at the Fermi level are averaged over about 0.1 eV.", "A label such as Nb1 counts that element's sites, in the structure's order.", "The formation energy is relative to bcc Ta, bcc Nb and bcc W.", "Our list of phases has no other structure of this formula, so none was compared."], "structure": {"cell": {"a": 2.852, "b": 7.103, "c": 7.129, "alpha": 117.78, "beta": 97.95, "gamma": 97.17}, "sites": [["Ta", "2i", 0.2862, 0.7165, 0.1389], ["Nb", "2i", 0.131, 0.86, 0.5749], ["Nb", "2i", 0.4344, 0.5751, 0.7159], ["W", "1a", 0, 0, 0]], "relaxed_in": "r²SCAN", "before_relaxation": {"source": "a calculated one from the Alexandria database", "space_group": "P-1", "cell": {"a": 2.848, "b": 7.165, "c": 7.185, "alpha": 118.12, "beta": 97.71, "gamma": 97.24}, "sites": [["Ta", "2i", 0.2869, 0.7163, 0.1394], ["Nb", "2i", 0.1329, 0.8598, 0.5751], ["Nb", "2i", 0.4341, 0.5745, 0.7159], ["W", "1a", 0, 0, 0]]}}, "values": {"formation_energy_eV_per_atom": -0.011, "energy_above_hull_meV_per_atom": 23, "cohesive_energy_eV_per_atom": 7.1, "band_gap_eV": 0.0, "states_at_fermi_level_per_eV_per_atom": 1.14, "unenhanced_sommerfeld_coefficient_mJ_per_K2_per_mol_of_atoms": 2.68, "density_g_per_cm3": 12.33, "volume_Å3_per_atom": 17.65, "magnetic_order": "none", "formation_energy_with_spin_orbit_eV_per_atom": -0.009, "band_gap_with_spin_orbit_eV": 0.0, "states_at_fermi_level_with_spin_orbit_per_eV_per_atom": 1.15, "dimensions_of_bonding": 3, "is_polar": false, "nearest_neighbours_Å": {"Ta–W": 2.78, "Nb–Nb": 2.79, "Ta–Nb": 2.81}, "neighbours": {"Ta": "2 W at 2.78 and 3.25 Å, 8 Nb at 2.81 to 3.33 Å and 4 Ta (2 at 2.85, 1 at 2.87 and 1 at 3.29 Å)", "Nb1": "8 Nb (5 at 2.79 to 2.88 and 3 at 3.24 to 3.33 Å), 2 W at 2.81 and 3.29 Å and 4 Ta at 2.84 to 3.30 Å", "Nb2": "4 Ta (2 at 2.81 to 2.86 and 2 at 3.25 to 3.33 Å), 8 Nb (5 at 2.82 to 2.88 and 3 at 3.24 to 3.33 Å) and 2 W at 2.83 and 3.27 Å", "W": "4 Ta (2 at 2.78 and 2 at 3.25 Å), 8 Nb (4 at 2.81 to 2.83 and 4 at 3.27 to 3.29 Å) and 2 W at 2.85 Å"}, "lowest_mixture_of_other_formulas": [{"formula": "Nb", "share_of_atoms": 0.571}, {"formula": "Ta2W", "space_group": "I4/mmm", "share_of_atoms": 0.429, "formation_energy_eV_per_atom": -0.079, "structure_is_from": "Alexandria"}], "energy_above_that_mixture_meV_per_atom": 23}, "notes_on_the_results": {"notes": ["The relaxed crystal is itself among the listed phases, one from Alexandria.", "No lower state came from starting with parallel or opposed spins."]}, "run_times": {"relaxation_and_ground_state": ["The learned potential PET-MAD, first guess at the structure, which DFT may not use (7 atoms): 15 s on 4 vCPUs (AMD EPYC).", "r²SCAN single point, 7 runs (7 atoms): from 9 s (300 k-points, light settings) to 31 s (360 k-points, light settings) on 4 vCPUs (AMD EPYC), summing to 1.7 min.", "r²SCAN single point, 17 runs: from 9 s (7 atoms, 300 k-points, spin-polarised, light settings) to 28 s (14 atoms, 150 k-points, spin-polarised, light settings) on 16 vCPUs (AMD EPYC), summing to 4.1 min.", "r²SCAN relaxation, 2 runs (7 atoms): 15 s (350 k-points, 6 steps) and 29 s (833 k-points, 5 steps) on 16 vCPUs (AMD EPYC).", "r²SCAN single point with band energies (7 atoms, 420 k-points, bands at 988 k-points): 17 s on 16 vCPUs (AMD EPYC).", "r²SCAN single point with density of states (7 atoms, 160 k-points, 1,280-point k-mesh for the density of states): 11 s on 16 vCPUs (AMD EPYC).", "r²SCAN+SOC single point with density of states (7 atoms, 160 k-points, 1,280-point k-mesh for the density of states): 48 s on 16 vCPUs (AMD EPYC).", "Together these used 1.7 vCPU-hours."]}}